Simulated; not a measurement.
{"formula": "Ba3PuZr2O9", "space_group": "P-3m1", "property": "electric field gradients and quadrupole couplings", "method": {"name": "r²SCAN+U (U = 1 eV on Pu)", "program": "dft", "known_error": "In our tests on 74 crystals, none a known magnet or with a U, 83 quadrupole couplings lay typically 10% from the measured ones, but small ones can be far off, and in four salts with nearly degenerate d orbitals Fe's Mössbauer splittings were mostly 1.6 to 3 times too large."}, "notes": ["The gradients are for atoms at rest. Vzz is the tensor's principal value of largest size. A coupling is the size of eQVzz/h, for the isotope's tabulated quadrupole moment Q (Stone, IAEA, INDC(NDS)-0833, 2021). A site's number counts its element's sites in the structure's order.", "Spin–orbit coupling is left out, which can move the gradients at and beside Pu. In our tests it moved some heavy elements' by next to nothing, and Bi's in Bi₂Se₃ by over half.", "The gradients are those of the magnetic state, whose order, uneven filling of the orbitals or slight distortion can give a site a gradient or an asymmetry that the structure's symmetry forbids. Where it makes a site's atoms differ, the largest is given. An NQR line leaves out the hyperfine field of that order, which would split it.", "The remaining notes are on the crystal's structure and ground state.", "r²SCAN+U can choose the wrong magnetic order, or give one to a crystal that really has none."], "caution": "The crystal's structure or ground state is in some doubt; see the notes after the results.", "values": {"sites": {"Ba1": {"Vzz_1e21_V_per_m2": 0.48, "asymmetry": 0.0, "isotope": "137Ba", "quadrupole_coupling_size_MHz": 2.71, "highest_NQR_line_MHz": 1.36}, "Ba2": {"Vzz_1e21_V_per_m2": 0.46, "asymmetry": 0.0, "isotope": "137Ba", "quadrupole_coupling_size_MHz": 2.61, "highest_NQR_line_MHz": 1.3}, "Pu": {"Vzz_1e21_V_per_m2": null}, "Zr": {"Vzz_1e21_V_per_m2": 0.92, "asymmetry": 0.0, "isotope": "91Zr", "quadrupole_coupling_size_MHz": 3.91, "highest_NQR_line_MHz": 1.17}, "O1": {"Vzz_1e21_V_per_m2": -1.22, "asymmetry": 0.28, "Vzz_axis": "towards a neighbouring Zr", "isotope": "17O", "quadrupole_coupling_size_MHz": 0.758, "highest_NQR_line_MHz": 0.224}, "O2": {"Vzz_1e21_V_per_m2": -1.05, "asymmetry": 0.29, "Vzz_axis": "along its bonds to Pu and Zr", "isotope": "17O", "quadrupole_coupling_size_MHz": 0.651, "highest_NQR_line_MHz": 0.192}}}, "structure": {"cell": {"a": 6.032, "c": 7.441}, "sites": [["Ba", "1a", 0, 0, 0], ["Ba", "2d", "1/3", "2/3", 0.3252], ["Pu", "1b", 0, 0, 0.5], ["Zr", "2d", "1/3", "2/3", 0.8385], ["O", "3e", 0.5, 0, 0], ["O", "6i", 0.1704, 0.8296, 0.6762]], "relaxed_in": "r²SCAN+U (U = 1 eV on Pu)", "starting_structure": "a calculated one from the Alexandria database"}, "ground_state": {"method": "r²SCAN+U", "program": "dft", "energy_above_hull_meV_per_atom": 18, "magnetic_order": "antiferromagnetic", "kind_of_order_is_decided_in_this_method": false}, "notes_on_the_results": {"notes": ["In 10²¹ V/m², Vzz comes out as −29.6 (asymmetry 0.00) at Pu. That isn't given as a value, since the f shell may be partly filled, and this calculation can't be relied on for which of its orbitals are filled.", "By Löwdin's projections, O1's p orbital along the axis of Vzz holds 1.66 electrons, and the two across it 1.67 each on average; O2's p orbital along the axis of Vzz holds 1.63 electrons, and the two across it 1.65 each on average. These counts move charge from anions to cations, so they compare only between sites with like neighbours, and to about 0.03 electron. In our tests an imbalance of under 0.2 electron followed the gradient poorly.", "The remaining notes are on the crystal's structure and ground state.", "The ground state's moments on plutonium are the spins alone, without the orbital moments that spin–orbit coupling brings. The real moments on plutonium, and their order, may be quite different, or they may vanish.", "The magnetic order is undecided, since the lowest states are too close to rank with confidence.", "The gap depends on the order: in r²SCAN+U and on the same k-points, another state, with a net moment of 4.0 μB per formula unit, has a gap that is 0.08 eV narrower.", "The electrons with a U may settle in several states, and this is the lowest that a search found in this cell."]}, "run_times": {"this_property": ["r²SCAN+U single point with electric field gradients (30 atoms, 72 k-points, spin-polarised): 86 s on 16 vCPUs (Intel Xeon).", "r²SCAN+U single point (30 atoms, 72 k-points, spin-polarised): 85 s on 16 vCPUs (Intel Xeon).", "Together these used 46 vCPU-minutes."]}}